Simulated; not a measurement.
{"formula": "LuGeTe3", "space_group": "P-31m", "property": "spin–orbit splittings at the band edges", "method": {"name": "r²SCAN with spin–orbit coupling", "program": "dft", "known_error": "In our tests on 11 semiconductors with no atom heavier than tellurium, r²SCAN's split-off energies were typically 5% under the measured ones (in Carrier and Wei, arXiv:cond-mat/0403409), while its gaps are usually too narrow, and its spin splittings have had only one test against measurement (Sakano et al., arXiv:1205.3005)."}, "notes": ["The bands, and so the gap, were made self-consistent with spin–orbit coupling, with no atom moved.", "The crystal has an inversion, which with time reversal keeps every level twofold, so no band's spins are split.", "Coordinates of k are in the reciprocal axes of the conventional cell.", "The remaining notes are on the crystal's structure and ground state.", "Without spin–orbit coupling, a narrow gap in r²SCAN+rVV10 of a compound of Sb, Te, Hg or Tl can be too wide as well as too narrow.", "With spin–orbit coupling a gap in r²SCAN+rVV10 is usually too narrow, so it needn't be nearer the real one than the gap without."], "structure": {"cell": {"a": 7.215, "c": 7.241}, "sites": [["Lu", "2c", "1/3", "2/3", 0], ["Ge", "2e", 0, 0, 0.1657], ["Te", "6k", 0.3442, 0, 0.265]], "relaxed_in": "r²SCAN+rVV10", "starting_structure": "a guess, made by putting other elements into another crystal's structure, and relaxing or resizing it with learned potentials"}, "values": {"r²SCAN_gap_without_the_coupling_eV": 0.85, "r²SCAN_gap_with_the_coupling_eV": 0.59, "valence_top_at": "Γ", "conduction_bottom_at": "near k = (0.67, −0.33, 0.04)", "valence_spin_splitting_meV": 0, "valence_spin_splitting_coefficient_α_eV_Å": 0, "conduction_spin_splitting_meV": 0, "conduction_spin_splitting_coefficient_α_eV_Å": 0}, "ground_state": {"method": "r²SCAN+rVV10", "program": "dft", "energy_above_hull_meV_per_atom": 0, "magnetic_order": "none"}, "notes_on_the_results": {"notes": ["Without the coupling, the valence edge at Γ has three levels within 105 meV. With it, the second pair of levels there lies 73 meV lower than the first, and the third 887 meV lower. The closest fit to one threefold level has a split-off energy of 846 meV. That doesn't count as a value, since without the coupling another level lies 847 meV lower, and the coupling here may be strong enough to mingle the two.", "Without the coupling, the conduction edge isn't a threefold level that lies clear of the other bands, so it gets no split-off energy."]}, "run_times": {"this_property": ["r²SCAN single point, 2 runs (10 atoms): 15 s (4×4×4 k-mesh) and 15 s (5×5×5 k-mesh) on 4 vCPUs (Intel Xeon).", "r²SCAN single point with band energies (10 atoms, 81 k-points, bands at 66 k-points): 12 s on 16 vCPUs (Intel Xeon).", "r²SCAN single point with band energies, 2 runs (10 atoms, 81 k-points): 30 s (bands at 46 k-points) and 32 s (bands at 42 k-points) on 4 vCPUs (Intel Xeon).", "r²SCAN+SOC single point with band energies (10 atoms, 4×4×4 k-mesh, with a search for the band edges over many further k-points): 7 s on 16 vCPUs (AMD EPYC).", "Together these used 11 vCPU-minutes."]}}